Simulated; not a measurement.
{"material": "HfO2 with Zr on 75% of the cation sites, with the dopants filling adjacent cation planes in turn, normal to the polar phase's c axis, stress-free", "series": ["HfO2 with n Zr on cation sites, in a cell of 32 formula units, with the dopants filling adjacent cation planes in turn, normal to the polar phase's c axis, stress-free: the number n changes", "HfO2 with 24 Zr on cation sites, in a cell of 32 formula units, stress-free: the dopants' arrangement changes"], "method": "Plane-wave PAW DFT in our DFT code, with static nuclei, in a neutral periodic cell of 32 formula units, Zr24Hf8O64. Structures were searched with the learned potential PET-MAD, which also proposed the steps, and relaxed on r²SCAN+rVV10's forces at the k-point (¼, ¼, ¼). Values in r²SCAN, PBEsol and LDA are each relaxed again in that functional, on its own lattice, and HSE06's are single points on the r²SCAN+rVV10 structures. Energies, gaps and charges are taken on four k-points that include Γ, after a search for lower electronic states, which also tries spin in the main method, and in the others if the gap is narrow. A gap is between the last filled and the first empty level there, a defect's included. The smooth cutoff is centred at 570 eV, or 510 eV in HSE06. The cell's edges are free and its angles held. The polar phase's long axis is a, its polar and spacer layers alternate along b, and its polar axis is c. Space groups are those of the pure oxides. The starting state was tested for a plateau by relaxing its atoms further, towards 0.001 eV/Å, and then its cell if they moved, and any fall of over 0.5 meV per formula unit was kept. The reversed states and any minimum on a route weren't tested so. Coordinations are Hoppe's effective ones, with their weighted bond lengths. The dopants' and vacancies' sites aren't searched again in the reversed state, so it can differ in energy. Uniform reversal is a climbing elastic band on which the rows of anions along c are held in step, as is the ions' net shift along a and b. The atoms are otherwise free. A barrier is its top over the starting state. That top wasn't tested for a second unstable direction, so a lower way may lie beside it. The polarisation is half the charge that a reversal moves along c, by Berry phases. Those phases, and the images' and the reversed state's energies, are at (¼, ¼, ¼). The steepest slope is the field along c at which the band's own path would run downhill throughout. Nothing is relaxed in a field, so it only estimates the intrinsic coercive field. Real films switch by nuclei and moving walls, at lower fields. The free path holds no atoms, and its barrier depends on the cell's size. It was searched with PET-MAD, on which its way between the saddles rests. The other methods have only the saddle that is highest in the main one.", "known_errors": ["The checks against measurements give mean differences, for r²SCAN+rVV10 unless another method is named. Our marks were set beforehand. A value's is in brackets, and changes between compositions or stresses have to be within 50% of their size, with 80% going the right way.", "The polarisation by the tetragonal route, against spontaneous ones inferred from Y-doped HfO2 films: 12% off on 3 values (mark 20%). This met our marks.", "That polarisation, against √3 times the remanent one of (111) HfO2 films with Ce, Y or Zr: 2.1 times as large on 5 values (mark 20%); the changes are 46% off; 2 of 2 go the right way. This missed our marks. A remanent value counts only the part of a film that is polar and switches.", "The steepest slope of a uniform reversal's energy against its polarisation, on the route where it's least, against the coercive fields along c of (111) HfO2 films with Ce, Y or Zr: 7.7 times as large on 5 values (mark 50%). This missed our marks. Films switch by nuclei and moving walls.", "Barriers have no measured values. Other dopants weren't checked, nor the effects of vacancies or strain.", "VASP's r²SCAN+rVV10 differs by 4% on 22 barriers (of 74 meV per formula unit on average).", "In undoped crystals, on 24 barriers (of 106 meV per formula unit on average), the differences from the RPA are 5% for r²SCAN+rVV10, 7% for r²SCAN, 5% for PBEsol, 9% for LDA and 12% for HSE06.", "The free path is searched twice, the second time harder, and the lower sound one is kept. ", "Our DFT code warns that the Berry phases' mesh is coarse, but 2×2×4 k-points changed 15 polarisations by 0.3% at most.", "Another quasi-random arrangement of the dopants changed 48 uniform barriers by 11% on average, and 37 meV per formula unit at most."], "starting_state": {"r²SCAN+rVV10": {"a_b_c_A": [5.26, 5.05, 5.073], "volume_per_cation_site_A3": 33.69, "by_element": {"Zr": {"coordination": 6.8, "bond_A": 2.146, "bader_charge_e": 2.69}, "Hf": {"coordination": 6.8, "bond_A": 2.134, "bader_charge_e": 2.73}, "O": {"coordination": 3.4, "bond_A": 2.142, "bader_charge_e": -1.35}}, "mean_anion_shifts_from_fluorite_A": {"tetragonal_along_a": 0.356, "polar_along_c": 0.287, "antipolar_along_c": 0.282}}, "gap_eV": {"r²SCAN+rVV10": 4.45, "HSE06": 5.58}}, "uniform_reversal": {"by the tetragonal structure": {"motion": "The threefold oxygens go back through their fluorite sites, and the same layers end polar.", "barrier_meV_per_formula_unit": {"r²SCAN+rVV10": 51.1, "r²SCAN": 50.2, "PBEsol": 49.5, "LDA": 46.2, "HSE06": 50.0}, "polarisation_uC_per_cm2": {"r²SCAN+rVV10": 53.7, "r²SCAN": 51.8, "PBEsol": 54.4, "LDA": 56.5}, "steepest_slope_as_a_field_there_and_back_MV_per_cm": {"r²SCAN+rVV10": [12.8, 12.9], "r²SCAN": [12.3, 12.3], "PBEsol": [12.4, 12.4], "LDA": [12.8, 12.8]}, "reversed_state's_energy_meV_per_formula_unit": {"r²SCAN+rVV10": 0.0, "r²SCAN": 0.0, "PBEsol": 0.0, "LDA": 0.0}, "r²SCAN+rVV10": {"tetragonal_minimum": "yes", "anions'_mean_travel_against_the_cations_A": 0.575, "effective_charge_of_an_anion_over_that_travel_e": -1.96, "images": {"charge_switched_uC_per_cm2": [0.0, 7.3, 14.2, 21.6, 30.9, 39.6, 53.8, 67.8, 76.5, 85.8, 93.2, 100.0, 107.4], "energy_meV_per_formula_unit": [0.0, 7.7, 25.0, 42.8, 51.2, 46.9, 40.5, 46.9, 51.2, 42.9, 25.0, 7.8, 0.0], "largest_force_left_eV_per_A": 0.04}}, "top": {"r²SCAN+rVV10": {"a_b_c_A": [5.228, 5.079, 5.084], "volume_per_cation_site_A3": 33.75, "by_element": {"Zr": {"coordination": 6.4, "bond_A": 2.14, "bader_charge_e": 2.7}, "Hf": {"coordination": 6.3, "bond_A": 2.119, "bader_charge_e": 2.73}, "O": {"coordination": 3.2, "bond_A": 2.135, "bader_charge_e": -1.35}}, "mean_anion_shifts_from_fluorite_A": {"tetragonal_along_a": 0.299, "polar_along_c": 0.113, "antipolar_along_c": 0.078}}, "gap_eV": {"r²SCAN+rVV10": 4.75, "HSE06": 5.88}}}, "with the layers changing roles": {"motion": "The spacer layers turn polar as the polar ones turn into spacers. Halfway is the Pbcn structure, or the tetragonal one where the antipolar shift vanishes.", "barrier_meV_per_formula_unit": {"r²SCAN+rVV10": 102.1, "r²SCAN": 72.9, "PBEsol": 101.6, "HSE06": 55.4}, "HSE06_along_the_band": {"about": "The r²SCAN+rVV10 top is image 8, where the start is 0. HSE06 was run on each inner image whose r²SCAN+rVV10 energy over the start is positive and exceeds 80% of HSE06's at that top, and its highest counts as its top. Its own path wasn't relaxed.", "energy_by_image_meV_per_formula_unit": {"2": 34.6, "3": 55.4, "4": 50.7, "5": 40.4, "6": 31.0, "7": 40.0, "8": 50.4, "9": 55.2, "10": 34.5}}, "another_way": "In r²SCAN+rVV10 this band keeps an antipolar shift halfway, as the Pbcn structure does. A second band to the same state, begun by the tetragonal structure, has a barrier of 51.1 meV per formula unit. So this route's other values aren't for the lowest way to that state.", "polarisation_uC_per_cm2": {"r²SCAN+rVV10": 53.7, "r²SCAN": 51.8, "PBEsol": 54.4, "LDA": 56.5}, "steepest_slope_as_a_field_there_and_back_MV_per_cm": {"r²SCAN+rVV10": [16.9, 17.0], "r²SCAN": [13.6, 13.7], "PBEsol": [16.7, 16.7]}, "reversed_state's_energy_meV_per_formula_unit": {"r²SCAN+rVV10": 0.0, "r²SCAN": 0.0, "PBEsol": 0.0, "LDA": 0.0}, "no_field": "In LDA the band takes another way, or is too irregular for one.", "antipolar_shift_near_halfway_A": {"r²SCAN+rVV10": 0.37, "r²SCAN": 0.39, "PBEsol": 0.37, "LDA": 0.0}, "r²SCAN+rVV10": {"anions'_mean_travel_against_the_cations_A": 0.575, "effective_charge_of_an_anion_over_that_travel_e": -1.96, "images": {"charge_switched_uC_per_cm2": [0.0, 10.7, 22.5, 34.1, 45.7, 50.0, 53.7, 57.1, 61.7, 73.6, 85.1, 96.7, 107.4], "energy_meV_per_formula_unit": [0.0, 14.3, 52.8, 88.4, 102.3, 100.9, 99.2, 100.7, 102.3, 88.0, 52.6, 14.3, 0.0], "largest_force_left_eV_per_A": 0.03}}, "top": {"r²SCAN+rVV10": {"a_b_c_A": [5.571, 5.024, 5.16], "volume_per_cation_site_A3": 36.1, "by_element": {"Zr": {"coordination": 5.7, "bond_A": 2.097, "bader_charge_e": 2.7}, "Hf": {"coordination": 5.8, "bond_A": 2.08, "bader_charge_e": 2.74}, "O": {"coordination": 2.9, "bond_A": 2.093, "bader_charge_e": -1.35}}, "mean_anion_shifts_from_fluorite_A": {"tetragonal_along_a": 0.502, "polar_along_c": -0.049, "antipolar_along_c": 0.318}}, "gap_eV": {"r²SCAN+rVV10": 5.11, "HSE06": 6.27}}}, "across the cation planes": {"motion": "The threefold oxygens go on through a plane of cations, by the Pbcm structure. That moves charge the opposite way to the other two routes.", "barrier_meV_per_formula_unit": {"r²SCAN+rVV10": 138.9, "r²SCAN": 152.4, "PBEsol": 143.8, "LDA": 139.7, "HSE06": 173.0}, "polarisation_uC_per_cm2": {"r²SCAN+rVV10": 66.9, "r²SCAN": 68.2, "PBEsol": 66.6, "LDA": 66.4}, "steepest_slope_as_a_field_there_and_back_MV_per_cm": {"r²SCAN+rVV10": [14.6, 14.6], "r²SCAN": [15.5, 15.5], "PBEsol": [15.3, 15.2], "LDA": [15.3, 15.2]}, "reversed_state's_energy_meV_per_formula_unit": {"r²SCAN+rVV10": 0.0, "r²SCAN": 0.0, "PBEsol": 0.0, "LDA": 0.0}, "r²SCAN+rVV10": {"anions'_mean_travel_against_the_cations_A": 0.693, "effective_charge_of_an_anion_over_that_travel_e": -2.03, "images": {"charge_switched_uC_per_cm2": [0.0, 8.4, 19.2, 33.3, 49.7, 66.9, 84.1, 100.5, 114.6, 125.4, 133.8], "energy_meV_per_formula_unit": [0.0, 8.5, 35.6, 78.7, 121.2, 138.8, 121.2, 78.7, 35.6, 8.5, 0.0], "largest_force_left_eV_per_A": 0.03}}, "top": {"r²SCAN+rVV10": {"a_b_c_A": [5.29, 5.002, 4.961], "volume_per_cation_site_A3": 32.82, "by_element": {"Zr": {"coordination": 6.1, "bond_A": 2.125, "bader_charge_e": 2.68}, "Hf": {"coordination": 6.1, "bond_A": 2.116, "bader_charge_e": 2.72}, "O": {"coordination": 3.0, "bond_A": 2.109, "bader_charge_e": -1.34}}, "mean_anion_shifts_from_fluorite_A": {"tetragonal_along_a": 0.371, "polar_along_c": 0.62, "antipolar_along_c": 0.62}}, "gap_eV": {"r²SCAN+rVV10": 4.58, "HSE06": 5.6}}}}, "easiest_uniform_route": {"r²SCAN+rVV10": "by the tetragonal structure or with the layers changing roles (within 2 meV)", "note": "r²SCAN+rVV10 counts the second band with the layers changing roles. The other methods have only the first bands."}, "lowest_free_path_found": {"search": "PET-MAD relaxed 14 paths, towards 3 reversed states. The one that was kept, by its r²SCAN+rVV10 top, began as the route by the tetragonal structure, taken as a moving front. It has 2 high summits in PET-MAD, of which r²SCAN+rVV10 refined 2. No path began from the second, lower band with the layers changing roles, which might have led to a lower one.", "barrier_meV_per_formula_unit": {"r²SCAN+rVV10": 51.0, "r²SCAN": 50.1, "PBEsol": 49.4, "LDA": 46.1, "HSE06": 50.0}, "note": "Its rows of oxygen are in step at its top, as at a saddle of uniform reversal, though a single atom can lead the motion there.", "r²SCAN+rVV10": {"barrier_eV_per_cell": 1.63, "rows_of_oxygen_at_the_top": {"under a fifth of the way": 0, "on their way": 8, "over four fifths of the way": 0}}, "top": {"r²SCAN+rVV10": {"a_b_c_A": [5.228, 5.079, 5.085], "volume_per_cation_site_A3": 33.75, "by_element": {"Zr": {"coordination": 6.4, "bond_A": 2.141, "bader_charge_e": 2.7}, "Hf": {"coordination": 6.3, "bond_A": 2.119, "bader_charge_e": 2.73}, "O": {"coordination": 3.2, "bond_A": 2.135, "bader_charge_e": -1.35}}, "mean_anion_shifts_from_fluorite_A": {"tetragonal_along_a": 0.298, "polar_along_c": -0.113, "antipolar_along_c": -0.079}}, "gap_eV": {"r²SCAN+rVV10": 4.74, "HSE06": 5.88}}}, "changes": {"from": "HfO2 with Zr on 75% of the cation sites, stress-free", "the barrier to uniform reversal by the tetragonal structure, in meV per formula unit": {"r²SCAN+rVV10": -0.5, "r²SCAN": -0.2, "PBEsol": -0.4, "LDA": -1.1, "HSE06": 0.2, "methods_agree_on_the_sign": "too close to tell"}, "the barrier to uniform reversal with the layers changing roles, in meV per formula unit": {"r²SCAN+rVV10": -1.0, "r²SCAN": -1.4, "PBEsol": -0.8, "HSE06": -1.0, "methods_agree_on_the_sign": "too close to tell among these, but there is no value in LDA", "note": "The other case's record lists a doubt on this."}, "the barrier to uniform reversal across the cation planes, in meV per formula unit": {"r²SCAN+rVV10": 0.6, "r²SCAN": 0.7, "PBEsol": 0.5, "LDA": 0.5, "HSE06": 0.5, "methods_agree_on_the_sign": "too close to tell"}, "the barrier on the lowest free path found, in meV per formula unit": {"r²SCAN+rVV10": -0.3, "r²SCAN": -0.1, "PBEsol": -0.3, "LDA": -0.8, "HSE06": 0.5, "methods_agree_on_the_sign": "too close to tell"}, "the polarisation that reverses by the tetragonal structure, in μC/cm²": {"r²SCAN+rVV10": 0.0, "r²SCAN": -0.1, "PBEsol": -0.1, "LDA": -0.1, "methods_agree_on_the_sign": "too close to tell"}, "the polarisation that reverses across the cation planes, in μC/cm²": {"r²SCAN+rVV10": 0.0, "r²SCAN": 0.1, "PBEsol": 0.0, "LDA": 0.0, "methods_agree_on_the_sign": "too close to tell"}}, "r²SCAN+rVV10_structure_at_the_top_by_the_tetragonal_structure": {"cell_A": [[10.455, 0.0, 0.0], [0.0, 10.158, 0.0], [0.0, 0.0, 10.169]], "fractional_positions": {"Zr": "0.0075 0.0023 0.0112; 0.0043 0.0018 0.5123; 0.9958 0.2482 0.2619; 0.0075 0.5023 0.0112; 0.0043 0.5018 0.5123; 0.9958 0.7482 0.2619; 0.2458 0.0017 0.2619; 0.2575 0.2477 0.0112; 0.2543 0.2481 0.5123; 0.2458 0.5017 0.2619; 0.2575 0.7477 0.0112; 0.2543 0.7481 0.5123; 0.5075 0.0023 0.0112; 0.5043 0.0018 0.5123; 0.4958 0.2482 0.2619; 0.5075 0.5023 0.0112; 0.5043 0.5018 0.5123; 0.4958 0.7482 0.2619; 0.7458 0.0017 0.2619; 0.7575 0.2477 0.0112; 0.7543 0.2481 0.5123; 0.7458 0.5017 0.2619; 0.7575 0.7477 0.0112; 0.7543 0.7481 0.5123", "Hf": "0.9935 0.2460 0.7605; 0.9935 0.7460 0.7605; 0.2435 0.0039 0.7605; 0.2435 0.5039 0.7605; 0.4935 0.2460 0.7605; 0.4935 0.7460 0.7605; 0.7435 0.0040 0.7605; 0.7435 0.5040 0.7605", "O": "0.1492 0.1314 0.1399; 0.1016 0.1312 0.3908; 0.1452 0.1321 0.6404; 0.1032 0.1342 0.8886; 0.0923 0.3856 0.1543; 0.1570 0.3854 0.4043; 0.0906 0.3862 0.6564; 0.1649 0.3904 0.9063; 0.1492 0.6314 0.1399; 0.1016 0.6312 0.3908; 0.1452 0.6321 0.6404; 0.1032 0.6342 0.8886; 0.0923 0.8856 0.1543; 0.1570 0.8854 0.4043; 0.0906 0.8862 0.6564; 0.1649 0.8904 0.9063; 0.3992 0.1187 0.1398; 0.3516 0.1188 0.3907; 0.3951 0.1179 0.6403; 0.3532 0.1158 0.8886; 0.3424 0.3644 0.1542; 0.4070 0.3647 0.4042; 0.3406 0.3638 0.6564; 0.4149 0.3596 0.9062; 0.3992 0.6187 0.1398; 0.3516 0.6188 0.3907; 0.3951 0.6179 0.6403; 0.3532 0.6158 0.8886; 0.3424 0.8645 0.1542; 0.4070 0.8647 0.4042; 0.3406 0.8638 0.6564; 0.4149 0.8596 0.9062; 0.6492 0.1314 0.1399; 0.6016 0.1312 0.3908; 0.6452 0.1321 0.6404; 0.6031 0.1342 0.8886; 0.5923 0.3856 0.1543; 0.6570 0.3854 0.4043; 0.5906 0.3862 0.6564; 0.6649 0.3904 0.9063; 0.6492 0.6314 0.1399; 0.6016 0.6312 0.3908; 0.6452 0.6321 0.6404; 0.6031 0.6342 0.8886; 0.5923 0.8856 0.1543; 0.6570 0.8854 0.4043; 0.5906 0.8862 0.6564; 0.6649 0.8904 0.9063; 0.8992 0.1187 0.1398; 0.8516 0.1188 0.3907; 0.8951 0.1179 0.6404; 0.8532 0.1158 0.8886; 0.8424 0.3644 0.1542; 0.9070 0.3647 0.4042; 0.8406 0.3638 0.6565; 0.9149 0.3596 0.9062; 0.8992 0.6187 0.1398; 0.8516 0.6188 0.3907; 0.8951 0.6179 0.6404; 0.8532 0.6158 0.8886; 0.8424 0.8644 0.1543; 0.9070 0.8647 0.4042; 0.8406 0.8638 0.6565; 0.9149 0.8596 0.9062"}}, "notes_on_the_results": {"doubts": ["In LDA the band with the layers changing roles settled on another way than in r²SCAN+rVV10, so its top (46.2 meV per formula unit) isn't counted as this route's barrier."]}, "run_times": ["tighter r²SCAN+rVV10 relaxations of the phases in our DFT code, 5 runs (96 atoms): 47 to 80 s each on 8 vCPUs (AMD EPYC).", "one route's r²SCAN+rVV10 relaxations and elastic bands in our DFT code, with starts and steps from PET-MAD, 4 runs (96 atoms): 497 to 1,039 s each on 8 vCPUs (AMD EPYC, Intel Xeon).", "a search for paths with PET-MAD, and its r²SCAN+rVV10 saddles in our DFT code, 2 runs (96 atoms): 1,570 to 1,629 s each on 16 vCPUs (AMD EPYC, Intel Xeon).", "r²SCAN+rVV10 single points in our DFT code, with a search for lower electronic states and Bader charges (96 atoms): 1,758 s on 8 vCPUs (AMD EPYC).", "the phases, bands and saddle relaxed again in r²SCAN, in our DFT code, with steps from PET-MAD (96 atoms): 2,015 s on 8 vCPUs (AMD EPYC).", "tighter r²SCAN relaxations of the phases in our DFT code (96 atoms): 285 s on 8 vCPUs (Intel Xeon).", "r²SCAN single points in our DFT code, with a search for lower electronic states (96 atoms): 827 s on 8 vCPUs (AMD EPYC).", "the phases, bands and saddle relaxed again in PBEsol, in our DFT code, with steps from PET-MAD (96 atoms): 1,095 s on 8 vCPUs (AMD EPYC).", "tighter PBEsol relaxations of the phases in our DFT code (96 atoms): 196 s on 8 vCPUs (AMD EPYC).", "PBEsol single points in our DFT code, with a search for lower electronic states (96 atoms): 140 s on 8 vCPUs (AMD EPYC).", "the phases, bands and saddle relaxed again in LDA, in our DFT code, with steps from PET-MAD (96 atoms): 2,256 s on 8 vCPUs (AMD EPYC).", "tighter LDA relaxations of the phases in our DFT code (96 atoms): 310 s on 8 vCPUs (Intel Xeon).", "LDA single points in our DFT code, with a search for lower electronic states (96 atoms): 256 s on 8 vCPUs (Intel Xeon).", "HSE06 single points in our DFT code, with a search for lower electronic states (96 atoms): 3,415 s on 16 vCPUs (Intel Xeon).", "r²SCAN+rVV10 single points in our DFT code, with a search for lower electronic states and Berry phases (96 atoms): 1,732 s on 8 vCPUs (AMD EPYC).", "r²SCAN single points in our DFT code, with a search for lower electronic states and Berry phases (96 atoms): 2,012 s on 8 vCPUs (AMD EPYC).", "PBEsol single points in our DFT code, with a search for lower electronic states and Berry phases (96 atoms): 771 s on 8 vCPUs (Intel Xeon).", "LDA single points in our DFT code, with a search for lower electronic states and Berry phases (96 atoms): 652 s on 8 vCPUs (Intel Xeon).", "r²SCAN+rVV10 single points in our DFT code, with a search for lower electronic states (96 atoms): 279 s on 8 vCPUs (Intel Xeon).", "HSE06 single points in our DFT code, with a search for lower electronic states (96 atoms): 70 s on one H100."]}